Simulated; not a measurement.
{"formula": "BaLa2In2S7", "space_group": "Pbam", "property": "orbital make-up of the electronic states", "method": {"name": "r²SCAN, with Löwdin's projections of the states", "program": "our DFT code", "known_error": "In our tests on 61 crystals, our DFT code and VASP agreed within 0.05 eV on a centre and 1 point on a share nine times in ten, but another choice of orbitals often changes a share by 10 to 60% of itself, and typically moves a centre by 0.1 eV, or by 0.3 for an early metal's d and 0.7 for a metal's p."}, "notes": ["Our DFT code projects the states on free atoms' orbitals, made orthogonal by Löwdin's method, and our own script averages over energy, so counts and shares are approximate.", "A shell's centre is the mean energy of the middle 80% of its filled states, over all its element's atoms, and its marks are the means around their 10% and 90% points. Its count includes its share of the bonds, so a formally empty shell has one too.", "Energies are from the valence-band top, and states are counted down to −12 eV, or −17 for Ba 5p, La 5d, In 5s, In 5p and S 3p. A shell may have gaps between its marks, so its centre is a mean and needn't be a level. Weight in a distant band can pull a mark far out, and the centre too.", "The shares of the highest filled and the lowest empty state are means over any states that are degenerate with them. Those within 0.3 eV can differ, since a flatter band nearby can outweigh that state.", "The rest of the states lies in shells that aren't named, such as most elements' outer s, or in no orbital, as between the atoms. Most metals' empty p shells aren't projected on, so their neighbours' counts and shares take in part of that weight.", "The empty d shell of Ba is projected on for the shares, and not for the counts.", "The d shells of Ba and La are wide enough to take in part of the neighbours' states, so their weight in the filled states can be too high.", "The f shell of La is empty in the free atom, so its count is mixed in from other states, and its weight in the filled states depends much on the projection.", "r²SCAN puts the empty f levels of La too low, so their share of the lowest empty states can be too high.", "These states are calculated without spin–orbit coupling, which would split Ba 5p and In 5p.", "The remaining notes are on the crystal's structure and ground state.", "The gap in r²SCAN is typically 20 to 30% too narrow, by our tests."], "values": {"filled_shells": {"Ba 5p": {"electrons_per_atom": 6.0, "centre_eV": -12.38, "lower_mark_eV": -12.9, "upper_mark_eV": -11.3}, "La 5d": {"electrons_per_atom": 1.7, "centre_eV": null, "lower_mark_eV": null, "upper_mark_eV": -1.1}, "La 4f": {"electrons_per_atom": 0.2, "centre_eV": -1.42, "lower_mark_eV": -4.6, "upper_mark_eV": -0.5}, "In 5s": {"electrons_per_atom": 0.9, "centre_eV": -6.17, "lower_mark_eV": -12.4, "upper_mark_eV": -3.6}, "In 5p": {"electrons_per_atom": 1.6, "centre_eV": null, "lower_mark_eV": null, "upper_mark_eV": -1.6}, "S 3p": {"electrons_per_atom": 4.8, "centre_eV": -1.87, "lower_mark_eV": -3.9, "upper_mark_eV": -0.6}}, "shares_within_0.3_eV_of_the_valence_band_top_percent": {"S 3p": 92, "La 5d": 2, "In 5p": 1, "La 4f": 1, "Ba 5d": 1, "the rest": 3}, "shares_within_0.3_eV_of_the_conduction_band_bottom_percent": {"La 5d": 28, "In 5s": 20, "Ba 5d": 17, "S 3p": 16, "La 4f": 3, "In 5p": 3, "the rest": 13}, "shares_of_the_highest_filled_state_percent": {"S 3p": 95, "La 5d": 1, "In 5p": 1, "the rest": 3}, "shares_of_the_lowest_empty_state_percent": {"In 5s": 31, "La 5d": 16, "S 3p": 16, "Ba 5d": 14, "In 5p": 3, "La 4f": 1, "the rest": 17}}, "structure": {"cell": {"a": 11.678, "b": 12.505, "c": 4.09}, "sites": [["Ba", "2a", 0, 0, 0], ["La", "4g", 0.1195, 0.3551, 0], ["In", "4h", 0.2087, 0.6212, 0.5], ["S", "2d", 0, 0.5, 0.5], ["S", "4g", 0.1402, 0.7141, 0], ["S", "4h", 0.0861, 0.1944, 0.5], ["S", "4h", 0.2136, 0.9373, 0.5]], "relaxed_in": "r²SCAN", "starting_structure": "a calculated one from the Open Quantum Materials Database"}, "ground_state": {"method": "r²SCAN", "program": "our DFT code", "energy_above_hull_meV_per_atom": 0, "magnetic_order": "none"}, "notes_on_the_results": {"notes": ["Part of La 5d lies far down, among the s bands, which pull its lower mark down to −11.5 eV, and can pull its centre too, which comes out at −3.24 eV, so neither is given as a value.", "Part of In 5p lies far down, among the s bands, which pull its lower mark down to −12.6 eV, and can pull its centre too, which comes out at −5.78 eV, so neither is given as a value.", "The highest energy at which Ba 5p holds most of the states is −12.14 eV, with no empty range between that and the next filled states."]}, "run_times": {"this_property": ["Our DFT code, r²SCAN single point with density of states, 2 runs (24 atoms, 54 k-points, 350-point k-mesh for the density of states): 58 to 63 s each on 16 vCPUs (AMD EPYC).", "Of these, the runs added for the analysis of the shells (methods run: r²SCAN) used 15 vCPU-minutes.", "Of these, the runs added for the analysis of the band edges (methods run: r²SCAN) used 17 vCPU-minutes.", "A calculation may also rest on runs that weren't added for it."]}}